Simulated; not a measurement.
{"formula": "BaSrCa2Zn", "space_group": "P4/mmm", "property": "magnetic moments under pressure", "method": {"name": "r²SCAN, from cells of slightly less and more volume with the shape and atoms relaxed, at 0 K", "program": "dft", "known_error": "In our tests of r²SCAN on three strongly magnetic metals, the net moment's fall with pressure was within 12% of the measured one in two of them, but three times too small in YFe₂, and in 29 crystals whose d ln m/d ln V was 1 or more, another meta-GGA found no magnetic order in half, and typically differed by a factor of two in the rest."}, "notes": ["The remaining notes are on the crystal's structure and ground state.", "r²SCAN can give a metal moments that are too large, or that the real one lacks, and can choose the wrong order."], "structure": {"cell": {"a": 6.021, "c": 6.257}, "sites": [["Ba", "1a", 0, 0, 0], ["Sr", "1c", 0.5, 0.5, 0], ["Ca", "2e", 0, 0.5, 0.5], ["Zn", "1d", 0.5, 0.5, 0.5]], "relaxed_in": "r²SCAN", "starting_structure": "a calculated one from the Alexandria database"}, "values": {"log_moment_slope_with_log_volume": 0.1, "hydrostatic_bulk_modulus_GPa": 17.2}, "ground_state": {"method": "r²SCAN", "program": "dft", "energy_above_hull_meV_per_atom": 69, "magnetic_order": "ferromagnetic", "kind_of_order_is_decided_in_this_method": false}, "notes_on_the_results": {"notes": ["With 2% less and more volume (steps of 0.02 in ln V), and the shape and atoms relaxed, in the same magnetic order, the pressure changes by +0.36 and −0.33 GPa, which is a bulk modulus of 17.2 GPa. Each 1% of volume changes a by 0.33% and c by 0.34%.", "The integral of the spin density's size, which is 0.34 μB per atom, changes by −0.24% when squeezed and by +0.16% when stretched, so d ln m/d ln V is 0.10. The net moment changes by −0.008 and +0.007 μB per formula unit."]}, "run_times": {"this_property": ["r²SCAN relaxation in a fixed cell, 7 runs (5 atoms, 392 k-points, spin-polarised, 1 step): 16 to 31 s each on 16 vCPUs (Intel Xeon), summing to 2.6 min."]}}